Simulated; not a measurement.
{"subject": "A step of wet etching: the Ge–Ge bond of Ge(OH)₃–GeH₃, attacked in water by HF with H₃O⁺, with 3 further water molecules", "context": "The cluster is a free molecule that stands for one site of germanium, with no lattice to hold it. The etchant is met in acidified HF. Clusters and etchants are crossed systematically, so this needn't be a workable etch, and one step's rate isn't a film's etch rate.", "cluster_smiles": "[OH][Ge:1]([OH])([OH])[GeH3:2]", "etchant_smiles": "[FH:3].[OH3+]", "numbered_atoms": "1 is the centre, 2 leaves it, and 3 or an atom like it attacks. Protons on N, O, S and halogens are free to move, so the names are of the starting forms.", "total_charge": 1, "method": {"search": "A learned potential (OrbMol-v2), with a correction for the solvent that we fitted to DFT, searched at random for the complexes, intermediates and saddles, with protons passing directly or by way of the other molecules. It kept only paths on which the named etchant breaks the named bond, though a water may bind the centre too, and which leave the cluster's other bonds whole. So an attack by another of the molecules, on another bond or on a capping group may be faster. Most of that search ran on a quicker network that we taught to copy the potential, which then refined the lowest. All structures are closed shells, so no path by way of radicals, or of the solid's own electrons and holes, was searched.", "structures_and_vibrations": "B3LYP-D4 in PySCF, in a C-PCM continuum of water with SMD's radii (but at least 2 Å for metals), then converged the lowest candidates, followed each saddle downhill to both its ends by relaxations in short steps, and gave the vibrations, by differences of its forces. Its basis is def2-SVP on H to F, and def2-TZVP on heavier atoms without the main groups' f functions, with diffuse functions on N, chalcogens and halogens. Every structure, vibration and energy here is from DFT or beyond. ", "energies": "Final energies are single points by PySCF, in the def2-TZVPD basis with density fitting, in SMD's continuum of water at 25 °C, with SMD18's radii for Br and I and at least 2 Å for each metal. Elements past Kr have def2's scalar-relativistic core potentials, and there is no other relativity, no spin–orbit coupling and no counterpoise correction. The second continuum is C-PCM, with 1.2 times the van der Waals radii (1.32 Å for H, and at least 2.4 Å for metals) and no surface tensions. The values in a vacuum are on the same structures. There most ions with two or more negative charges don't bind their last electrons, which only the basis holds in. CCSD(T) is a composite estimate of its basis limit in a vacuum, with ωB97M-V's solvation energy added: Hartree–Fock in quadruple zeta, MP2's correlation extrapolated from triple and quadruple zeta (both by PySCF), and Psi4's DLPNO-CCSD(T) less its local MP2 in triple zeta, with its normal cut-offs, but for a tight one on pairs and looser ones on triples. The bases are jun-cc-pV(n+d)Z for H, B to F and Al to Cl, cc-pwCVnZ for the d block, and aug-cc-pwCVnZ less its highest diffuse shell for the heavier p block, with core potentials from Cu on. The d block's outer cores and the heavier p block's d shells are correlated, and other cores are frozen. On 14 small reactions of ours, the local approximation was 0.014 eV (0.6% of their mean size) from canonical CCSD(T) on average, and at most 0.04 eV (3%), and bound every complex a little too weakly.", "charges_and_bond_orders": "Charges, Wiberg's bond orders (both in intrinsic atomic orbitals) and frontier levels are ωB97M-V's in SMD. Atoms are numbered by their lines in that point's own structure, and angles are in degrees.", "free_energies": "A free energy adds to each method's energy the zero-point and thermal terms of a rigid rotor and harmonic oscillator, with Grimme's free-rotor entropy for soft modes, at 1 mol/L. Each state is the lowest arrangement that was found for it, with no symmetry number or entropy of conformers, so values are for one bond. Changes of conformer and of hydrogen bonds, the moves of protons away from an intermediate's centre or within the reactants' and products' complexes, and a metal's uptake of water are all taken to be fast.", "barriers_and_rates": "The barrier is the largest rise in free energy along the path, from the separate reactants, their complex, or any intermediate that is reached before that rise's top. B3LYP-D4, with estimated thermal terms, judges which minima off the path are so reached. But where such a minimum seemed deep enough to raise the barrier, and its way in lay within about 30 kJ/mol of that top, ωB97M-V at 25 °C settles it for all methods. Every method's barrier is along the path that is lowest by ωB97M-V, which needn't be its own lowest. Rates are Eyring's, with no tunnelling or recrossing. The continuum is that of pure water at 25 °C at every temperature, which is a rough stand-in for a hot or concentrated bath, and its own entropy is counted in the energy. Bringing molecules together costs a gas's entropy here, so a barrier from the separate reactants probably grows too fast with temperature, by roughly 15 kJ/mol in 100 K, and these rates give no reliable activation energy."}, "known_errors": "These calculations missed their check against measurements, in every method. On 31 measured rates of molecules in water, ωB97M-V's barriers are 13 kJ/mol (17%) off on average, which is over a hundredfold in rate. It orders 49 of 53 clearly different pairs of molecules' rates rightly, but its differences are about as far off as the measured ones are large. Against 19 etch rates of Si, Ge and their compounds, each taken as one site's barrier, it's 27 kJ/mol (30%) off, and orders only 16 of 21 clear pairs rightly, so it doesn't predict selectivities. Its 22 activation energies are 30 kJ/mol (51%) too low on average. No molecule tested an oxidation, fluoride's attack on Si, or any bond of Si or Ge but Si–O, and nothing tested HfO₂, ZrO₂, a low-k film or any III–V compound but AlN. For bonds of Ge, ωB97M-V rightly makes SiGe slower than Si in TMAH, but with a barrier 40 kJ/mol (46%) too high. That of Ge in H₂O₂ is 57 (83%) too high, which wrongly makes it slower than Si there, though it really etches far faster. In our own tests, three new searches in place of the one, with an earlier and less thorough way of following them up, moved 102 barriers by 4 kJ/mol (6%) on average, 13 of them by over 10, and by at most 26. Converging and vibrating the structures again in a triple-zeta basis on every atom moved 21 smaller cases' barriers by 1.2 kJ/mol (1.4%) on average, and by at most 4. The forces leave out the grid's response. Adding it, on a finer grid, moved 34 structures' free energies by 0.3 kJ/mol on average (0.4% of a typical barrier), and by at most 3.", "separate_reactants": {"about": "The zero of every level is the cluster alone at 1 mol/L, and the etchant together with its waters at 1 mol/L, each in the continuum. That leaves out the coming together of HF and H₃O⁺ from a dilute bath, whose free energy is +21 kJ/mol by ωB97M-V at 1 mol/L, from three waters round each.", "cluster": {"centre": "Ge2", "centre's_charge": 1.37, "centre's_neighbours": [{"atoms": "Ge2–Ge5", "group": "GeH₃, which leaves", "length_ang": 2.442, "bond_order": 0.9, "charge": 0.26}, {"atoms": "Ge2–O1", "group": "OH", "length_ang": 1.804, "bond_order": 0.75, "charge": -0.89, "hydrogen_bonds_accepted": 0, "angle_from_the_leaving_atom": 117}, {"atoms": "Ge2–O3", "group": "OH", "length_ang": 1.799, "bond_order": 0.76, "charge": -0.88, "hydrogen_bonds_accepted": 0, "angle_from_the_leaving_atom": 117}, {"atoms": "Ge2–O4", "group": "OH", "length_ang": 1.813, "bond_order": 0.73, "charge": -0.89, "hydrogen_bonds_accepted": 0, "angle_from_the_leaving_atom": 114}], "highest_filled_eV": -9.989, "lowest_empty_eV": 0.733}, "etchant_with_its_waters": {"molecules": "HF + H₃O⁺ + 3 H₂O", "highest_filled_eV": -12.274, "imaginary_modes_counted_as_real_per_cm": ["30i"]}}, "mechanism": "associative: the centre takes a new group, and the bond breaks afterwards", "lowest_path_found": [{"point": "the reactants' complex", "molecules": "Ge₂H₆O₃ + F⁻ + 2 H₃O⁺ + 2 H₂O", "free_energy_at_25_C_kJ_per_mol": {"ωB97M-V": 16.1, "PBE0-D3(BJ)": 10.1, "r²SCAN-D4": 10.6, "LC-ωPBE-D3(BJ)": 16.8, "ωB97M-V in C-PCM": 17.8}, "energy_without_thermal_terms_by_ωB97M-V_kJ_per_mol": -55.9, "centre": "Ge2", "centre's_charge": 1.36, "centre's_neighbours": [{"atoms": "Ge2–Ge5", "group": "GeH₃, which leaves", "length_ang": 2.442, "bond_order": 0.91, "charge": 0.31}, {"atoms": "Ge2–O1", "group": "OH", "length_ang": 1.806, "bond_order": 0.75, "charge": -0.83, "hydrogen_bonds_accepted": 1, "angle_from_the_leaving_atom": 118}, {"atoms": "Ge2–O3", "group": "OH", "length_ang": 1.811, "bond_order": 0.72, "charge": -0.82, "hydrogen_bonds_accepted": 1, "angle_from_the_leaving_atom": 116}, {"atoms": "Ge2–O4", "group": "OH", "length_ang": 1.82, "bond_order": 0.71, "charge": -0.82, "hydrogen_bonds_accepted": 1, "angle_from_the_leaving_atom": 116}]}, {"point": "saddle 1", "what": "Between the two ends of its descents, Ge2–F6 forms, H25 moves from F6 to O10 and H26 moves from O10 to O3.", "unstable_mode_per_cm": "186i", "that_mode_mostly_changes": ["F6–H25", "O10–H25", "Ge2–F6"], "free_energy_at_25_C_kJ_per_mol": {"ωB97M-V": 35.1, "PBE0-D3(BJ)": 43.6, "r²SCAN-D4": 37.6, "LC-ωPBE-D3(BJ)": 44.0, "ωB97M-V in C-PCM": 32.2}, "energy_without_thermal_terms_by_ωB97M-V_kJ_per_mol": -28.7, "centre": "Ge2", "centre's_charge": 1.33, "centre's_neighbours": [{"atoms": "Ge2–Ge5", "group": "GeH₃, which leaves", "length_ang": 2.434, "bond_order": 0.91, "charge": 0.32}, {"atoms": "Ge2–O1", "group": "OH₂", "length_ang": 1.964, "bond_order": 0.48, "charge": -0.68, "hydrogen_bonds_accepted": 0, "angle_from_the_leaving_atom": 102}, {"atoms": "Ge2–O3", "group": "OH", "length_ang": 1.805, "bond_order": 0.75, "charge": -0.85, "hydrogen_bonds_accepted": 1, "angle_from_the_leaving_atom": 121}, {"atoms": "Ge2–O4", "group": "OH", "length_ang": 1.793, "bond_order": 0.78, "charge": -0.87, "hydrogen_bonds_accepted": 0, "angle_from_the_leaving_atom": 126}, {"atoms": "Ge2–F6", "group": "F", "length_ang": 2.312, "bond_order": 0.19, "charge": -0.58, "hydrogen_bonds_accepted": 1, "angle_from_the_leaving_atom": 83}], "other_changing_bonds": [{"atoms": "F6–H25", "length_ang": 1.164, "bond_order": 0.39}, {"atoms": "O10–H25", "length_ang": 1.189, "bond_order": 0.43}]}, {"point": "intermediate 1", "what": "an adduct", "molecules": "Ge₂H₈O₃F⁺ + 4 H₂O", "free_energy_at_25_C_kJ_per_mol": {"ωB97M-V": 9.6, "PBE0-D3(BJ)": 19.1, "r²SCAN-D4": 13.9, "LC-ωPBE-D3(BJ)": 22.0, "ωB97M-V in C-PCM": 5.2}, "energy_without_thermal_terms_by_ωB97M-V_kJ_per_mol": -68.0, "centre": "Ge2", "centre's_charge": 1.36, "centre's_neighbours": [{"atoms": "Ge2–Ge5", "group": "GeH₃, which leaves", "length_ang": 2.442, "bond_order": 0.91, "charge": 0.34}, {"atoms": "Ge2–O1", "group": "OH", "length_ang": 1.804, "bond_order": 0.75, "charge": -0.82, "hydrogen_bonds_accepted": 1, "angle_from_the_leaving_atom": 129}, {"atoms": "Ge2–O3", "group": "OH₂", "length_ang": 2.305, "bond_order": 0.25, "charge": -0.73, "hydrogen_bonds_accepted": 0, "angle_from_the_leaving_atom": 87}, {"atoms": "Ge2–O4", "group": "OH₂", "length_ang": 1.881, "bond_order": 0.59, "charge": -0.69, "hydrogen_bonds_accepted": 0, "angle_from_the_leaving_atom": 118}, {"atoms": "Ge2–F6", "group": "F", "length_ang": 1.823, "bond_order": 0.55, "charge": -0.62, "hydrogen_bonds_accepted": 0, "angle_from_the_leaving_atom": 104}]}, {"point": "saddle 2", "what": "Between the two ends of its descents, Ge2–Ge5 breaks, H17 moves from O4 to O10 and H21 moves from O3 to O8.", "unstable_mode_per_cm": "53i", "that_mode_mostly_changes": ["Ge2–Ge5"], "free_energy_at_25_C_kJ_per_mol": {"ωB97M-V": 175.8, "PBE0-D3(BJ)": 174.2, "r²SCAN-D4": 170.8, "LC-ωPBE-D3(BJ)": 195.1, "ωB97M-V in C-PCM": 193.9}, "energy_without_thermal_terms_by_ωB97M-V_kJ_per_mol": 99.1, "centre": "Ge2", "centre's_charge": 1.84, "centre's_neighbours": [{"atoms": "Ge2–Ge5", "group": "GeH₃, which leaves", "length_ang": 3.571, "bond_order": 0.07, "charge": -0.35}, {"atoms": "Ge2–O1", "group": "OH", "length_ang": 1.759, "bond_order": 0.82, "charge": -0.84, "hydrogen_bonds_accepted": 0, "angle_from_the_leaving_atom": 95}, {"atoms": "Ge2–O3", "group": "OH", "length_ang": 1.78, "bond_order": 0.75, "charge": -0.81, "hydrogen_bonds_accepted": 1, "angle_from_the_leaving_atom": 66}, {"atoms": "Ge2–O4", "group": "OH", "length_ang": 1.785, "bond_order": 0.73, "charge": -0.8, "hydrogen_bonds_accepted": 1, "angle_from_the_leaving_atom": 72}, {"atoms": "Ge2–F6", "group": "F", "length_ang": 1.748, "bond_order": 0.65, "charge": -0.56, "hydrogen_bonds_accepted": 0, "angle_from_the_leaving_atom": 161}], "other_changing_bonds": [{"atoms": "O8–H21", "length_ang": 1.021, "bond_order": 0.66}]}, {"point": "intermediate 2", "what": "an intermediate with the bond broken and a new group on the centre", "molecules": "GeH₃O₃F + GeH₃⁻ + 2 H₃O⁺ + 2 H₂O", "free_energy_at_25_C_kJ_per_mol": {"ωB97M-V": 175.3, "PBE0-D3(BJ)": 172.6, "r²SCAN-D4": 168.3, "LC-ωPBE-D3(BJ)": 195.3, "ωB97M-V in C-PCM": 206.3}, "energy_without_thermal_terms_by_ωB97M-V_kJ_per_mol": 93.5, "centre": "Ge2", "centre's_charge": 1.86, "centre's_neighbours": [{"atoms": "Ge2–Ge5", "group": "GeH₃, which leaves", "length_ang": 3.926, "bond_order": 0, "charge": -0.34}, {"atoms": "Ge2–O1", "group": "OH", "length_ang": 1.76, "bond_order": 0.81, "charge": -0.82, "hydrogen_bonds_accepted": 1, "angle_from_the_leaving_atom": 150}, {"atoms": "Ge2–O3", "group": "OH", "length_ang": 1.764, "bond_order": 0.79, "charge": -0.81, "hydrogen_bonds_accepted": 1, "angle_from_the_leaving_atom": 55}, {"atoms": "Ge2–O4", "group": "OH", "length_ang": 1.779, "bond_order": 0.75, "charge": -0.81, "hydrogen_bonds_accepted": 1, "angle_from_the_leaving_atom": 67}, {"atoms": "Ge2–F6", "group": "F", "length_ang": 1.754, "bond_order": 0.65, "charge": -0.56, "hydrogen_bonds_accepted": 0, "angle_from_the_leaving_atom": 99}]}, {"point": "saddle 3", "what": "Between the two ends of its descents, H20 moves from O7 to Ge5.", "unstable_mode_per_cm": "667i", "that_mode_mostly_changes": ["Ge5–H20", "O7–H20"], "free_energy_at_25_C_kJ_per_mol": {"ωB97M-V": 168.2, "PBE0-D3(BJ)": 164.1, "r²SCAN-D4": 157.5, "LC-ωPBE-D3(BJ)": 181.1, "ωB97M-V in C-PCM": 184.6}, "energy_without_thermal_terms_by_ωB97M-V_kJ_per_mol": 102.3, "note": "By ωB97M-V, with the thermal terms, it lies under a neighbouring minimum, and so is no barrier from that side.", "centre": "Ge2", "centre's_charge": 1.88, "centre's_neighbours": [{"atoms": "Ge2–Ge5", "group": "GeH₃, which leaves", "length_ang": 4.173, "bond_order": 0, "charge": -0.18}, {"atoms": "Ge2–O1", "group": "OH", "length_ang": 1.762, "bond_order": 0.8, "charge": -0.82, "hydrogen_bonds_accepted": 1, "angle_from_the_leaving_atom": 60}, {"atoms": "Ge2–O3", "group": "OH", "length_ang": 1.768, "bond_order": 0.77, "charge": -0.8, "hydrogen_bonds_accepted": 1, "angle_from_the_leaving_atom": 137}, {"atoms": "Ge2–O4", "group": "OH", "length_ang": 1.761, "bond_order": 0.8, "charge": -0.81, "hydrogen_bonds_accepted": 1, "angle_from_the_leaving_atom": 59}, {"atoms": "Ge2–F6", "group": "F", "length_ang": 1.754, "bond_order": 0.64, "charge": -0.56, "hydrogen_bonds_accepted": 0, "angle_from_the_leaving_atom": 115}], "other_changing_bonds": [{"atoms": "Ge5–H20", "length_ang": 1.943, "bond_order": 0.44}, {"atoms": "O7–H20", "length_ang": 1.16, "bond_order": 0.47}]}, {"point": "the products' complex", "molecules": "GeH₃O₃F + GeH₄ + H₃O⁺ + 3 H₂O", "free_energy_at_25_C_kJ_per_mol": {"ωB97M-V": 14.0, "PBE0-D3(BJ)": 24.6, "r²SCAN-D4": 18.3, "LC-ωPBE-D3(BJ)": 17.0, "ωB97M-V in C-PCM": 15.1}, "energy_without_thermal_terms_by_ωB97M-V_kJ_per_mol": -46.4, "centre": "Ge2", "centre's_charge": 1.86, "centre's_neighbours": [{"atoms": "Ge2–Ge5", "group": "GeH₄, which leaves", "length_ang": 4.285, "bond_order": 0, "charge": 0.39}, {"atoms": "Ge2–O1", "group": "OH", "length_ang": 1.768, "bond_order": 0.77, "charge": -0.83, "hydrogen_bonds_accepted": 1}, {"atoms": "Ge2–O3", "group": "OH", "length_ang": 1.77, "bond_order": 0.77, "charge": -0.82, "hydrogen_bonds_accepted": 1}, {"atoms": "Ge2–O4", "group": "OH", "length_ang": 1.743, "bond_order": 0.85, "charge": -0.86, "hydrogen_bonds_accepted": 0}, {"atoms": "Ge2–F6", "group": "F", "length_ang": 1.758, "bond_order": 0.63, "charge": -0.57, "hydrogen_bonds_accepted": 0}]}], "barrier": {"at_25_C_kJ_per_mol": {"ωB97M-V": 175.8, "PBE0-D3(BJ)": 174.2, "r²SCAN-D4": 170.8, "LC-ωPBE-D3(BJ)": 195.3, "ωB97M-V in C-PCM": 206.3}, "range_over_the_methods_kJ_per_mol": 35.5, "that_range_as_percent_of_ωB97M-V's_barrier": 20, "by_ωB97M-V_it_runs": "from the separate reactants to saddle 2", "its_parts_by_ωB97M-V_kJ_per_mol": {"energy_in_a_vacuum": 127.0, "the_continuum": -27.9, "zero_point_energy": 17.5, "thermal_enthalpy": -3.7, "minus_T_times_entropy": 62.9}, "the_same_rise_by_the_structures'_B3LYP-D4_kJ_per_mol": 188.7}, "rates": [{"celsius": 25, "barrier_by_ωB97M-V_kJ_per_mol": 175.8, "log10_of_the_rate_per_second_with_1_mol_per_L_of_etchant_with_its_parts_together": {"ωB97M-V": -18.0, "PBE0-D3(BJ)": -17.7, "r²SCAN-D4": -17.1, "LC-ωPBE-D3(BJ)": -21.4, "ωB97M-V in C-PCM": -23.3}}, {"celsius": 80, "barrier_by_ωB97M-V_kJ_per_mol": 187.3, "log10_of_the_rate_per_second_with_1_mol_per_L_of_etchant_with_its_parts_together": {"ωB97M-V": -14.8, "PBE0-D3(BJ)": -14.6, "r²SCAN-D4": -14.1, "LC-ωPBE-D3(BJ)": -17.8, "ωB97M-V in C-PCM": -19.4}}], "another_path": {"mechanism": "associative: the centre takes a new group, and the bond breaks afterwards", "points": ["the reactants' complex", {"point": "saddle 4", "what": "Between the two ends of its descents, Ge2–F6 forms, H17 moves from O8 to O9 and H21 moves from F6 to O8.", "unstable_mode_per_cm": "531i", "that_mode_mostly_changes": ["O9–H17", "O8–H17"], "free_energy_at_25_C_kJ_per_mol": {"ωB97M-V": 47.4, "PBE0-D3(BJ)": 47.7, "r²SCAN-D4": 36.1, "LC-ωPBE-D3(BJ)": 51.1, "ωB97M-V in C-PCM": 49.2}, "energy_without_thermal_terms_by_ωB97M-V_kJ_per_mol": -18.4, "note": "By ωB97M-V, with the thermal terms, it lies under a neighbouring minimum, and so is no barrier from that side.", "centre": "Ge2", "centre's_charge": 1.35, "centre's_neighbours": [{"atoms": "Ge2–Ge5", "group": "GeH₃, which leaves", "length_ang": 2.436, "bond_order": 0.91, "charge": 0.28}, {"atoms": "Ge2–O1", "group": "OH", "length_ang": 1.849, "bond_order": 0.65, "charge": -0.79, "hydrogen_bonds_accepted": 1, "angle_from_the_leaving_atom": 123}, {"atoms": "Ge2–O3", "group": "OH", "length_ang": 1.831, "bond_order": 0.69, "charge": -0.82, "hydrogen_bonds_accepted": 1, "angle_from_the_leaving_atom": 124}, {"atoms": "Ge2–O4", "group": "OH", "length_ang": 1.863, "bond_order": 0.65, "charge": -0.93, "hydrogen_bonds_accepted": 0, "angle_from_the_leaving_atom": 105}, {"atoms": "Ge2–F6", "group": "F", "length_ang": 2.142, "bond_order": 0.27, "charge": -0.61, "hydrogen_bonds_accepted": 2, "angle_from_the_leaving_atom": 83}], "other_changing_bonds": [{"atoms": "F6–H21", "length_ang": 1.511, "bond_order": 0.16}, {"atoms": "O8–H17", "length_ang": 1.208, "bond_order": 0.42}, {"atoms": "O9–H17", "length_ang": 1.21, "bond_order": 0.42}]}, {"point": "intermediate 3", "what": "an adduct", "molecules": "Ge₂H₆O₃F⁻ + 2 H₃O⁺ + 2 H₂O", "free_energy_at_25_C_kJ_per_mol": {"ωB97M-V": 48.7, "PBE0-D3(BJ)": 51.5, "r²SCAN-D4": 42.3, "LC-ωPBE-D3(BJ)": 56.7, "ωB97M-V in C-PCM": 50.0}, "energy_without_thermal_terms_by_ωB97M-V_kJ_per_mol": -31.2, "centre": "Ge2", "centre's_charge": 1.37, "centre's_neighbours": [{"atoms": "Ge2–Ge5", "group": "GeH₃, which leaves", "length_ang": 2.439, "bond_order": 0.91, "charge": 0.27}, {"atoms": "Ge2–O1", "group": "OH", "length_ang": 1.855, "bond_order": 0.64, "charge": -0.8, "hydrogen_bonds_accepted": 1, "angle_from_the_leaving_atom": 122}, {"atoms": "Ge2–O3", "group": "OH", "length_ang": 1.889, "bond_order": 0.61, "charge": -0.94, "hydrogen_bonds_accepted": 0, "angle_from_the_leaving_atom": 103}, {"atoms": "Ge2–O4", "group": "OH", "length_ang": 1.85, "bond_order": 0.65, "charge": -0.8, "hydrogen_bonds_accepted": 1, "angle_from_the_leaving_atom": 125}, {"atoms": "Ge2–F6", "group": "F", "length_ang": 1.983, "bond_order": 0.37, "charge": -0.64, "hydrogen_bonds_accepted": 1, "angle_from_the_leaving_atom": 87}]}, {"point": "saddle 5", "what": "Between the two ends of its descents, Ge2–Ge5 breaks.", "unstable_mode_per_cm": "110i", "that_mode_mostly_changes": ["Ge2–Ge5"], "free_energy_at_25_C_kJ_per_mol": {"ωB97M-V": 179.4, "PBE0-D3(BJ)": 178.6, "r²SCAN-D4": 174.1, "LC-ωPBE-D3(BJ)": 200.9, "ωB97M-V in C-PCM": 202.7}, "energy_without_thermal_terms_by_ωB97M-V_kJ_per_mol": 99.0, "centre": "Ge2", "centre's_charge": 1.82, "centre's_neighbours": [{"atoms": "Ge2–Ge5", "group": "GeH₃, which leaves", "length_ang": 3.45, "bond_order": 0.11, "charge": -0.35}, {"atoms": "Ge2–O1", "group": "OH", "length_ang": 1.758, "bond_order": 0.83, "charge": -0.84, "hydrogen_bonds_accepted": 0, "angle_from_the_leaving_atom": 96}, {"atoms": "Ge2–O3", "group": "OH", "length_ang": 1.781, "bond_order": 0.75, "charge": -0.79, "hydrogen_bonds_accepted": 1, "angle_from_the_leaving_atom": 73}, {"atoms": "Ge2–O4", "group": "OH", "length_ang": 1.783, "bond_order": 0.75, "charge": -0.8, "hydrogen_bonds_accepted": 1, "angle_from_the_leaving_atom": 69}, {"atoms": "Ge2–F6", "group": "F", "length_ang": 1.769, "bond_order": 0.61, "charge": -0.56, "hydrogen_bonds_accepted": 1, "angle_from_the_leaving_atom": 157}]}, "intermediate 2", "saddle 3", "the products' complex"], "barrier_at_25_C_kJ_per_mol": {"ωB97M-V": 179.4, "PBE0-D3(BJ)": 178.6, "r²SCAN-D4": 174.1, "LC-ωPBE-D3(BJ)": 200.9, "ωB97M-V in C-PCM": 206.3}}, "other_minima": [{"point": "intermediate 4", "what": "an adduct", "molecules": "Ge₂H₇O₃F + H₃O⁺ + 3 H₂O", "free_energy_at_25_C_kJ_per_mol": {"ωB97M-V": 7.4, "PBE0-D3(BJ)": 14.7, "r²SCAN-D4": 9.7, "LC-ωPBE-D3(BJ)": 18.6, "ωB97M-V in C-PCM": 4.0}, "energy_without_thermal_terms_by_ωB97M-V_kJ_per_mol": -72.4, "centre": "Ge2", "centre's_charge": 1.35, "centre's_neighbours": [{"atoms": "Ge2–Ge5", "group": "GeH₃, which leaves", "length_ang": 2.44, "bond_order": 0.91, "charge": 0.33}, {"atoms": "Ge2–O1", "group": "OH₂", "length_ang": 2.33, "bond_order": 0.23, "charge": -0.74, "hydrogen_bonds_accepted": 0, "angle_from_the_leaving_atom": 87}, {"atoms": "Ge2–O3", "group": "OH", "length_ang": 1.824, "bond_order": 0.7, "charge": -0.8, "hydrogen_bonds_accepted": 1, "angle_from_the_leaving_atom": 123}, {"atoms": "Ge2–O4", "group": "OH", "length_ang": 1.813, "bond_order": 0.73, "charge": -0.83, "hydrogen_bonds_accepted": 1, "angle_from_the_leaving_atom": 124}, {"atoms": "Ge2–F6", "group": "F", "length_ang": 1.848, "bond_order": 0.51, "charge": -0.6, "hydrogen_bonds_accepted": 1, "angle_from_the_leaving_atom": 103}]}], "net_reaction": {"about": "That bond's reaction with the neutral reagent, between separate molecules in the continuum with no explicit water, each at 1 mol/L but for water, which is pure. Against eight measured equilibria, ωB97M-V's net reactions are 28 kJ/mol (109%) too favourable for the four in which HF replaces a borate's OH, and 6 (47%) off on average for the rest. Against the NBS tables (Wagman et al., J. Phys. Chem. Ref. Data 11, Suppl. 2, 1982), ωB97M-V in SMD hydrates a lone HF 14 kJ/mol (43%) too weakly, and a water 4 kJ/mol (16%) too strongly, which by itself makes the side with HF too high.", "smiles": "F + [OH][Ge]([OH])([OH])[GeH3] >> [GeH4] + [OH][Ge]([OH])([OH])[F]", "free_energy_at_25_C_kJ_per_mol": {"ωB97M-V": -31.4, "PBE0-D3(BJ)": -20.1, "r²SCAN-D4": -33.6, "LC-ωPBE-D3(BJ)": -30.4, "CCSD(T)": -25.2, "ωB97M-V in C-PCM": -37.9}, "energy_without_thermal_terms_by_ωB97M-V_kJ_per_mol": -22.8}, "other_saddles_or_held_points": {"about": "These are the structures' own B3LYP-D4 energies, with no thermal terms, above the reactants' complex. None is on the paths above.", "list": [{"between": ["the reactants' complex", "intermediate 4"], "is_a_saddle": true, "energy_kJ_per_mol": 33.3, "changing_bonds_ang": ["Ge–F 2.53", "F–H 1.07", "O–H 1.30"]}, {"between": ["the reactants' complex", "an adduct"], "is_a_saddle": true, "energy_kJ_per_mol": 164.9, "changing_bonds_ang": ["O–H 1.04", "Ge–F 2.45", "F–H 1.06", "O–H 1.31", "O–H 1.50"]}, {"between": ["intermediate 4", "intermediate 2"], "is_a_saddle": true, "energy_kJ_per_mol": 192.6, "changing_bonds_ang": ["Ge–Ge 3.49", "O–H 1.02"]}]}, "starts_in_the_search": 7822, "series": ["Ge–GeH₃, with OH or GeH₃ on the centre, in which what changes is the number of GeH₃ groups on the centre", "Ge–GeH₃, with H or OH on the centre, in which what changes is the number of OH groups on the centre", "Ge–GeH₃, with OH or F on the centre, in which what changes is the number of F groups on the centre", "M(OH)₃–M′H₃, in which what changes is the elements M and M′", "Ge(OH)₃–GeH₃ with each etchant"], "structures_ang": {"the separate cluster": ["O -0.567 -2.142 0.263", "Ge 0.351 -0.594 0.139", "O 1.337 -0.820 1.627", "O 1.568 -0.811 -1.187", "Ge -0.968 1.454 -0.036", "H -1.269 -2.207 -0.403", "H 1.903 -0.053 1.808", "H 1.298 -0.361 -2.004", "H -2.002 1.441 1.099", "H -1.651 1.455 -1.410", "H -0.002 2.638 0.104"], "the reactants' complex": ["O 0.775 -1.833 1.609", "Ge -0.343 -1.354 0.274", "O 0.746 -0.395 -0.810", "O -1.282 -0.021 1.083", "Ge -1.666 -3.108 -0.792", "F 0.580 3.343 0.426", "O 2.122 1.437 0.395", "O 2.211 0.239 2.664", "O -1.380 2.195 -0.292", "O -0.740 1.078 -2.629", "H 1.210 -2.688 1.458", "H 0.252 0.040 -1.547", "H -2.111 -0.326 1.486", "H -0.685 -4.195 -1.246", "H -2.653 -3.623 0.261", "H -2.380 -2.446 -1.976", "H -0.497 2.753 0.032", "H 1.503 2.273 0.442", "H 1.608 0.727 -0.129", "H 2.215 1.039 1.336", "H 3.102 -0.039 2.930", "H 1.749 -0.586 2.371", "H -1.413 1.359 0.278", "H -1.199 1.862 -1.219", "H -1.458 0.649 -3.123", "H -0.266 1.621 -3.280"], "saddle 1": ["O 1.338 -0.861 -0.259", "Ge 0.507 0.914 -0.385", "O -1.212 0.364 -0.399", "O 1.111 1.072 -2.065", "Ge 1.429 2.039 1.567", "F -0.409 2.992 -0.818", "O -1.515 -2.258 0.240", "O 0.715 -1.999 2.033", "O 0.311 -2.601 -1.945", "O -2.675 2.473 -0.583", "H 1.014 -1.519 -0.952", "H -1.345 -0.590 -0.141", "H 0.865 1.939 -2.426", "H 2.243 1.007 2.358", "H 2.306 3.184 1.050", "H 0.228 2.555 2.368", "H 0.667 -1.372 2.773", "H -3.058 2.810 0.246", "H -0.869 -2.311 0.973", "H -1.013 -2.584 -0.534", "H 1.186 -1.297 0.636", "H 1.269 -2.730 2.349", "H 0.043 -2.225 -2.800", "H 0.841 -3.385 -2.162", "H -1.561 2.869 -0.704", "H -2.415 1.515 -0.422"], "intermediate 1": ["O -0.529 1.956 -0.177", "Ge 0.000 0.757 -1.416", "O -1.733 -0.463 -0.510", "O 1.109 -0.539 -0.623", "Ge -0.984 0.257 -3.595", "F 1.490 1.729 -1.811", "O -1.169 -0.849 2.120", "O 0.500 1.329 2.301", "O 0.234 -2.612 0.589", "O 2.721 0.309 1.135", "H -1.478 1.873 0.011", "H -1.829 -1.353 -0.888", "H 0.714 -1.387 -0.188", "H 0.029 0.718 -4.648", "H -2.297 1.043 -3.655", "H -1.213 -1.258 -3.616", "H 1.824 -0.172 0.040", "H -1.632 -0.599 0.470", "H -1.833 -0.938 2.820", "H -0.605 -0.073 2.360", "H 0.141 1.706 1.461", "H 0.432 2.031 2.965", "H 0.976 -3.074 1.009", "H -0.253 -2.163 1.320", "H 2.052 0.776 1.697", "H 3.333 0.995 0.826"], "saddle 2": ["O -2.050 -3.129 0.856", "Ge -1.359 -1.512 0.811", "O -1.820 -0.520 -0.593", "O 0.356 -1.450 1.301", "Ge 0.628 -2.092 -2.099", "F -2.121 -0.689 2.152", "O -0.572 2.492 1.896", "O -1.022 1.946 -0.635", "O 1.478 1.393 -1.204", "O 1.457 0.902 1.365", "H -1.875 -3.628 0.038", "H -1.294 -0.922 -1.351", "H 0.917 -1.966 0.683", "H 1.649 -2.619 -0.979", "H 1.055 -3.136 -3.213", "H 1.604 -0.918 -2.595", "H 1.049 -0.030 1.396", "H -1.227 2.143 2.525", "H -0.942 2.242 0.327", "H -0.402 3.410 2.168", "H -1.411 1.002 -0.610", "H -0.072 1.823 -0.963", "H 1.559 0.574 -1.743", "H 2.088 2.042 -1.594", "H 1.591 1.105 0.380", "H 0.735 1.535 1.679"], "intermediate 2": ["O -2.171 -0.315 2.007", "Ge -1.466 -1.386 0.800", "O -1.755 -0.648 -0.776", "O 0.253 -1.652 1.174", "Ge 0.730 -1.940 -2.406", "F -2.262 -2.947 0.864", "O -0.720 2.028 1.768", "O -0.900 1.840 -0.825", "O 1.641 1.334 -1.186", "O 1.475 0.692 1.341", "H -2.224 -0.711 2.895", "H -1.130 -1.072 -1.467", "H 0.716 -2.138 0.455", "H 1.894 -0.864 -2.676", "H 1.500 -2.615 -1.163", "H 1.247 -2.984 -3.484", "H 1.102 -0.247 1.328", "H -0.844 2.808 2.331", "H -0.896 2.067 0.164", "H 0.695 1.281 1.621", "H -1.308 0.912 -0.874", "H 0.076 1.717 -1.074", "H 1.776 0.555 -1.774", "H 2.265 2.017 -1.483", "H 1.661 0.934 0.373", "H -1.354 1.334 2.067"], "saddle 3": ["O 0.476 -0.801 1.960", "Ge -1.215 -0.764 1.469", "O -1.595 -2.171 0.467", "O -1.742 0.626 0.524", "Ge 1.153 2.658 1.165", "F -2.203 -0.871 2.915", "O 1.710 0.982 -1.377", "O -0.980 -2.033 -2.050", "O 2.157 -1.327 -0.245", "O -0.863 0.473 -2.072", "H 0.800 0.071 2.274", "H -1.436 -3.028 0.901", "H -1.377 1.474 0.861", "H 1.666 4.042 1.717", "H 1.363 1.792 2.486", "H -0.411 2.900 1.364", "H -0.946 -0.990 -2.169", "H 1.947 0.081 -0.970", "H 0.793 0.865 -1.748", "H 1.570 1.687 -0.465", "H -1.236 -2.183 -1.078", "H -1.696 -2.388 -2.609", "H 3.074 -1.480 0.034", "H 1.643 -1.232 0.587", "H -1.289 0.656 -1.198", "H -1.365 0.962 -2.745"], "the products' complex": ["O 0.673 -2.590 -0.909", "Ge -0.106 -1.862 0.501", "O 1.118 -0.927 1.375", "O -1.592 -1.077 0.041", "Ge -1.745 1.192 3.021", "F -0.627 -3.173 1.548", "O 2.544 0.946 -0.067", "O 0.948 1.244 -2.028", "O 0.871 -1.031 -3.168", "O -1.376 1.488 -0.829", "H 1.511 -3.040 -0.703", "H 0.781 -0.537 2.201", "H -1.491 -0.140 -0.273", "H -1.969 1.964 4.333", "H -0.742 1.960 2.142", "H -1.178 -0.204 3.338", "H 0.898 0.336 -2.523", "H 3.403 0.572 -0.321", "H 2.107 0.258 0.489", "H -1.365 2.090 -0.065", "H 1.629 1.133 -1.256", "H 0.083 -1.160 -3.720", "H 0.049 1.395 -1.598", "H 0.774 -1.661 -2.415", "H -3.080 1.045 2.271", "H -2.118 1.780 -1.383"], "saddle 4": ["O 1.034 -0.915 -0.375", "Ge 0.594 -0.164 1.255", "O -0.794 -1.131 1.955", "O 1.854 -1.143 2.217", "Ge 1.050 2.169 1.792", "F -0.975 0.690 0.073", "O 1.333 0.450 -2.439", "O -2.320 -0.917 -1.326", "O -2.186 -2.635 0.358", "O -0.288 2.280 -1.893", "H 1.779 -1.527 -0.250", "H -0.464 -1.643 2.712", "H 2.652 -0.621 2.389", "H -0.214 2.766 2.427", "H 1.399 2.903 0.489", "H 2.230 2.223 2.777", "H -2.275 -1.846 -0.556", "H 1.217 -0.158 -1.576", "H 1.023 -0.054 -3.212", "H 0.682 1.267 -2.297", "H -1.774 -0.215 -0.836", "H -1.826 -1.144 -2.133", "H -1.662 -3.402 0.072", "H -1.617 -2.124 1.028", "H 0.167 3.075 -1.573", "H -0.618 1.817 -1.079"], "intermediate 3": ["O 0.122 -0.982 -1.372", "Ge 1.118 0.560 -1.106", "O 2.729 -0.420 -1.002", "O 1.274 0.942 0.697", "Ge 1.577 2.147 -2.901", "F -0.649 1.442 -0.934", "O -0.470 0.392 2.395", "O -1.766 -1.703 0.091", "O -2.448 0.724 0.734", "O -0.570 -2.270 2.401", "H 0.738 -1.726 -1.480", "H 3.211 -0.391 -1.843", "H 2.144 0.640 1.008", "H 2.949 1.842 -3.528", "H 0.470 2.021 -3.961", "H 1.572 3.564 -2.305", "H -1.865 1.135 0.033", "H 0.285 0.624 1.686", "H -1.336 0.594 1.917", "H -0.457 -0.605 2.511", "H -0.964 -1.408 -0.541", "H -1.348 -2.039 0.938", "H -2.222 -0.837 0.342", "H -3.287 1.209 0.765", "H 0.277 -2.744 2.356", "H -1.083 -2.712 3.098"], "saddle 5": ["O -2.187 -2.845 0.843", "Ge -1.311 -1.323 0.762", "O -1.752 -0.469 -0.738", "O 0.358 -1.326 1.389", "Ge 0.909 -2.331 -1.678", "F -2.063 -0.215 1.919", "O -0.786 2.329 1.700", "O -0.763 1.936 -0.890", "O 1.757 1.267 -1.078", "O 1.469 1.016 1.517", "H -1.784 -3.478 1.462", "H -1.450 -0.963 -1.528", "H 0.868 -1.795 0.668", "H 1.527 -3.537 -2.498", "H -0.250 -1.980 -2.726", "H 1.913 -1.209 -2.231", "H 1.077 0.075 1.547", "H -1.417 1.665 2.039", "H -0.823 2.236 0.074", "H -0.961 3.158 2.175", "H -1.207 1.022 -0.901", "H 0.220 1.753 -1.063", "H 1.852 0.387 -1.505", "H 2.414 1.849 -1.494", "H 1.713 1.156 0.544", "H 0.679 1.624 1.691"], "intermediate 4": ["O 2.091 -0.713 -0.821", "Ge 0.338 0.816 -0.964", "O -0.722 -0.655 -1.165", "O 0.741 1.080 0.784", "Ge 1.565 1.824 -2.817", "F -1.159 1.891 -0.833", "O -3.360 1.292 0.634", "O 1.479 -2.510 1.077", "O -2.324 -1.039 0.810", "O -0.317 -0.824 2.399", "H 2.286 -1.189 -1.644", "H -0.202 -1.451 -1.362", "H 1.693 0.963 0.941", "H 2.809 2.480 -2.206", "H 1.936 0.682 -3.770", "H 0.637 2.850 -3.476", "H -1.736 -0.968 -0.026", "H -3.392 1.797 1.462", "H 2.223 -2.790 1.631", "H -2.607 1.667 0.125", "H 0.878 -2.016 1.679", "H 1.916 -1.413 -0.129", "H -1.638 -1.005 1.565", "H -2.820 -0.136 0.830", "H -0.381 -0.599 3.340", "H 0.068 -0.034 1.936"]}, "run_times": ["search by a learned potential (OrbMol-v2) plus a model of solvation (26 atoms): 577 s on 32 vCPUs (AMD EPYC).", "convergence of saddles, with the descents to their ends, by B3LYP-D4 in C-PCM water, in PySCF, 11 runs (26 atoms): 117 to 1,838 s each on 8 vCPUs (AMD EPYC, Intel Xeon).", "relaxation of the lowest candidates by B3LYP-D4 in C-PCM water, in PySCF, 8 runs (26 atoms): 64 to 705 s each on 8 vCPUs (AMD EPYC, Intel Xeon).", "vibrations by B3LYP-D4 in C-PCM water, in PySCF, 11 runs (26 atoms): 846 to 1,540 s each on 16 vCPUs (AMD EPYC, Intel Xeon).", "def2-TZVPD single points in PySCF, in four functionals in SMD water, and in ωB97M-V also in C-PCM and a vacuum, 19 runs (2 to 26 atoms): 11 to 1,505 s each on 4 vCPUs (AMD EPYC, Intel Xeon).", "search by a learned potential (OrbMol-v2) plus a model of solvation, 2 runs (11 to 15 atoms): 94 to 392 s each on 16 vCPUs (AMD EPYC).", "relaxation of the lowest candidates by B3LYP-D4 in C-PCM water, in PySCF, 5 runs (2 to 15 atoms): 12 to 165 s each on 4 vCPUs (AMD EPYC, Intel Xeon).", "vibrations by B3LYP-D4 in C-PCM water, in PySCF, 5 runs (2 to 15 atoms): 7 to 311 s each on 4 vCPUs (AMD EPYC).", "search by a learned potential (OrbMol-v2) plus a model of solvation, 3 runs (2 to 8 atoms): 11 to 182 s each on 4 vCPUs (AMD EPYC)."]}